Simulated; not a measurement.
{"formula": "GdAgSi", "space_group": "P-62m", "property": "surface energy and work function", "of": {"face": "(1 1 -2 1)", "terminations": ["2 Si, with 2 Gd at 0.22 Å beneath it as cut", "AgSi, with Gd at 0.45 Å beneath it as cut"]}, "method": {"name": "r²SCAN on a slab", "program": "dft", "known_error": "In our r²SCAN tests on four faces of Fe and Ni, work functions were 0.25 to 1.0 eV too low, and Fe's mean surface energy matched measurement; other magnets' are untested."}, "notes": ["The slab was started in the crystal's magnetic order, and no other was tried at the face.", "The surface stress is rough: in our test on one face of a metal, it went from 0.8 to 1.9 N/m with the mesh and the thickness.", "The moments are sizes, for each element's outermost atoms, however deep those lie. Each is within a sphere whose radius is about 0.4 of its atom's shortest bond, so a change in that bond at the face changes the value by that alone.", "The cut breaks 13.3 Gd–Ag (3.17 to 3.33 Å), 10.3 Gd–Si (2.96 to 3.00 Å), 7.4 Ag–Si (2.71 to 2.75 Å), 5.9 Gd–Gd (3.69 Å) and 3.0 Ag–Ag (3.05 Å) bonds per nm², for the two new faces together.", "The slab's two sides differ, so its energy and stress are their means, and any pair of numbers is in the order of the terminations.", "The slab is bare and stoichiometric. A learned potential (PET-OMat, with Tb for Gd) chose its cut and starting positions, from which r²SCAN relaxed it, with its middle held. A reconstruction may have been missed, and no other thickness was tried.", "The remaining notes are on the crystal's structure and ground state.", "r²SCAN can choose the wrong magnetic order in a metal."], "caution": "The crystal's structure or ground state is in some doubt; see the notes after the results.", "values": {"mean_surface_energy_J_per_m2": 1.24, "work_function_eV": [3.92, 3.76], "mean_tensile_surface_stress_averaged_over_directions_N_per_m": 1.0, "outer_atoms_move_out_from_slab_middle_A": [{"Si": -0.03}, {"Si": -0.12, "Ag": -0.22}], "moment_within_spheres_of_topmost_atoms_μB": [{"Gd": 7.09}, {"Gd": 7.15}], "their_moment_within_spheres_in_the_crystal_μB": [{"Gd": 7.09}, {"Gd": 7.09}]}, "structure": {"cell": {"a": 7.087, "c": 4.226}, "sites": [["Gd", "3f", 0.4173, 0, 0], ["Ag", "3g", 0.7512, 0, 0.5], ["Si", "1a", 0, 0, 0], ["Si", "2d", "1/3", "2/3", 0.5]], "relaxed_in": "r²SCAN", "starting_structure": "a calculated one from the Materials Project", "slab": {"atoms": 72, "thickness_A": 10.9, "surface_cell": {"a": 11.03, "b": 12.28, "gamma": 90.0}}}, "ground_state": {"method": "r²SCAN", "program": "dft", "energy_above_hull_meV_per_atom": 0, "magnetic_order": "antiferromagnetic", "kind_of_order_is_decided_in_this_method": false}, "notes_on_the_results": {"notes": ["The remaining notes are on the crystal's structure and ground state.", "Learned potentials relaxed some other structures of this formula and put them higher, and DFT didn't calculate them, so one may still be lower.", "The magnetic order is undecided, since the lowest states are too close to rank with confidence."]}, "run_times": {"this_property": ["The learned potential PET-OMat, first guess at the structure, which DFT may not use (18 atoms): 9 s on 4 vCPUs (Intel Xeon).", "The learned potential PET-OMat, screening and relaxations of candidate slabs, 3 runs (at most 96 atoms): from 40 s (1 face) to 1.7 min (9 faces) on 16 vCPUs, summing to 3.1 min.", "r²SCAN relaxation in a fixed cell, 5 runs (spin-polarised, cell with vacuum, 5 steps): from 79 s (18 atoms, 54 k-points) to 5.1 min (72 atoms, 12 k-points) on 16 vCPUs (AMD EPYC), summing to 19 min.", "r²SCAN single point, 9 runs (spin-polarised): from 72 s (18 atoms, 104 k-points, cell with vacuum) to 13 min (54 atoms, 40 k-points, cell with vacuum) on 16 vCPUs (AMD EPYC), summing to 39 min.", "Together these used 16 vCPU-hours.", "These runs were for 5 cuts of its faces together."]}}